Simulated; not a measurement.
{"formula": "Sr2CoNbO6", "space_group": "Fm-3m", "property": "relaxed structure and formation energy", "method": {"name": "r²SCAN+U (U = 2.3 eV on Co)", "program": "dft", "known_error": "On oxides and halides with a U in our tests, it missed measured formation enthalpies by 0.03 eV per atom and volumes by 1% on average. Its competing phases and elements may have used one too. Put on one zero, their energies agreed within 0.13 meV per atom in nine of ten, but about one magnetic run in fifty ended in another state."}, "notes": ["A learned potential took the relaxation's first steps, and DFT finished it. No distortion of lower symmetry was looked for, except any that an order of spins or orbitals brings, so the crystal may be unstable against one.", "The hull is built from a list of measured and predicted phases of these elements, in the same method. Most of those were relaxed by a learned potential and then loosely by DFT, which in a few left the potential's cell as it was.", "The energies of the metals with a U, and of O₂, F₂ and Cl₂, each have a shift that is fitted to measured formation enthalpies.", "The formation energy is relative to fcc Sr (ferromagnetic in r²SCAN, unlike the real metal; the moments lower that metal by about 8 meV per Sr atom), Co's fitted energy, bcc Nb and O₂'s fitted energy.", "In a compound of low-spin Fe, Co or Ni without moments, the gap in r²SCAN+U can be too wide as well as too narrow."], "structure": {"cell": {"a": 7.771}, "sites": [["Sr", "8c", 0.25, 0.25, 0.25], ["Co", "4a", 0, 0, 0], ["Nb", "4b", 0.5, 0.5, 0.5], ["O", "24e", 0.2462, 0, 0]], "relaxed_in": "r²SCAN+U (U = 2.3 eV on Co)", "before_relaxation": {"source": "a calculated one from the Alexandria database", "space_group": "Fm-3m", "cell": {"a": 7.864}, "sites": [["Sr", "8c", 0.25, 0.25, 0.25], ["Co", "4a", 0, 0, 0], ["Nb", "4b", 0.5, 0.5, 0.5], ["O", "24e", 0.2454, 0, 0]]}}, "values": {"formation_energy_eV_per_atom": -2.802, "energy_above_hull_meV_per_atom": 0, "band_gap_eV": 2.46, "gap_is_direct": true, "least_direct_gap_eV": 2.46, "density_g_per_cm3": 5.99, "volume_Å3_per_atom": 11.73, "magnetic_order": "none", "dimensions_of_bonding": 3, "is_polar": false, "nearest_neighbours_Å": {"Co–O": 1.91, "Nb–O": 1.97, "Sr–O": 2.75}, "neighbours": {"Sr": "12 O at 2.75 Å [SrO₁₂ cuboctahedron]", "Co": "6 O at 1.91 Å [CoO₆ octahedron]", "Nb": "6 O at 1.97 Å [NbO₆ octahedron]", "O": "1 Co at 1.91 Å, 1 Nb at 1.97 Å (Co–O–Nb 180°) and 4 Sr at 2.75 Å"}, "shortest_distances_of_other_pairs_Å": {"Sr–Co": 3.36, "Sr–Nb": 3.36, "Sr–Sr": 3.89, "Co–Nb": 3.89}, "lowest_mixture_of_other_formulas": [{"formula": "Sr5Nb4O15", "space_group": "P-3c1", "share_of_atoms": 0.533, "formation_energy_eV_per_atom": -3.308, "structure_is_from": "the Materials Project"}, {"formula": "SrCo2O4", "space_group": "Pmmn", "share_of_atoms": 0.311, "formation_energy_eV_per_atom": -1.83, "structure_is_by_analogy": true}, {"formula": "Sr4CoNbO8", "space_group": "Cmmm", "share_of_atoms": 0.156, "formation_energy_eV_per_atom": -2.9, "structure_is_from": "the Materials Project"}], "energy_above_that_mixture_meV_per_atom": -18}, "notes_on_the_results": {"notes": ["Through its 12 O, Sr shares faces with 6 Sr, 4 Co and 4 Nb, and corners with 12 Sr. Through its 6 O, Co shares faces with 8 Sr, and corners with 6 Nb. Through its 6 O, Nb shares faces with 8 Sr, and corners with 6 Co.", "No other structure of this formula was found to lie lower.", "This is the lowest state found from four collinear starts. With the two compared states relaxed and with the full k-points, this state lies 316 meV per Co below parallel spins. Of the final runs with clear moments, the lowest is antiferromagnetic, with moments of up to 3.0 μB, and lies 239 meV per Co above the ground state.", "Occupations of the d shells' natural orbitals, out of 1 for each spin, with U = 2.3 eV on Co: Co, 0.99 × 3, 0.32 × 2 in both spins.", "A run that starts from free atoms' orbitals, with high parallel spins, ends instead in a metal with moments of 3.0 μB. That lies 123 meV per atom above the lowest state that a search of the orbitals finds, with both on a starting guess that a learned potential had relaxed and DFT hadn't.", "The band gap is direct, at X. The conduction bands are as low at Γ, to within 0.01 eV."]}, "run_times": {"relaxation_and_ground_state": ["The learned potential PET-OMat, first guess at the structure, which DFT may not use (10 atoms): 13 s on 4 vCPUs (AMD EPYC).", "r²SCAN+U single point, 2 runs (10 atoms, 4×4×4 k-mesh, spin-polarised): 8 to 10 s each on 4 vCPUs (AMD EPYC).", "r²SCAN+U search for the lowest filling of the orbitals, 2 runs (10 atoms, 3×3×3 k-mesh, spin-polarised, light settings): 63 s to 2.8 min each on 4 vCPUs (AMD EPYC).", "r²SCAN+U single point, 12 runs: from 6 s (10 atoms, 4×4×4 k-mesh, light settings) to 29 s (20 atoms, 64 k-points, spin-polarised, light settings) on 4 vCPUs (AMD EPYC), summing to 2.8 min.", "r²SCAN+U single point (20 atoms, 192 k-points, spin-polarised): 29 s on 16 vCPUs (AMD EPYC).", "r²SCAN+U relaxation, 2 runs (10 atoms): 10 s (4×4×4 k-mesh, 5 steps) and 31 s (5×5×5 k-mesh, spin-polarised, 7 steps) on 4 vCPUs (AMD EPYC).", "r²SCAN+U relaxation, 3 runs (spin-polarised): from 13 s (10 atoms, 300 k-points, 2 steps) to 28 s (20 atoms, 32 k-points, 9 steps) on 16 vCPUs (AMD EPYC), summing to 57 s.", "r²SCAN+U single point with band energies, 2 runs (10 atoms, 7×7×7 k-mesh): 9 s (bands at 6 k-points) and 11 s (bands at 33 k-points) on 4 vCPUs (AMD EPYC).", "Together these used 56 vCPU-minutes."]}}